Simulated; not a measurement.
{"formula": "Ag3SbS4", "space_group": "I-42m", "property": "Bader charges", "method": {"name": "r²SCAN, with Bader's analysis of the density", "program": "our DFT code", "known_error": "In our tests on over 100 crystals, our DFT code's and VASP's mean charges of an element differed by 0.01 e in the median, and by about 0.3 e at most, in perchlorates, where our DFT code's match a calculation with all the electrons."}, "notes": ["A Bader charge is not an oxidation state: in a salt it's usually smaller, and in an alloy it also counts how the atoms share the space.", "Our own script averages the atoms' charges, and gives any maximum of the density on a bond between two like atoms of a non-metal or metalloid to those atoms.", "The values leave out spin–orbit coupling.", "The remaining notes are on the crystal's structure and ground state.", "r²SCAN puts Cu's and Ag's filled d levels too high, so such a compound's gap is typically 0.6 to 1.1 eV too narrow, and can close."], "structure": {"cell": {"a": 5.814, "c": 11.476}, "sites": [["Ag", "2a", 0, 0, 0], ["Ag", "4d", 0, 0.5, 0.25], ["Sb", "2b", 0, 0, 0.5], ["S", "8i", 0.2356, 0.2356, 0.3796]], "relaxed_in": "r²SCAN", "starting_structure": "a calculated one from the Open Quantum Materials Database"}, "values": {"mean_charges_e": {"Ag": 0.45, "Sb": 1.6, "S": -0.74}, "mean_basin_volumes_Å3": {"Ag": 22.5, "Sb": 19.8, "S": 26.7}}, "ground_state": {"method": "r²SCAN", "program": "our DFT code", "energy_above_hull_meV_per_atom": 14, "magnetic_order": "none"}, "run_times": {"this_property": ["Our DFT code, r²SCAN single point with Bader charges (8 atoms, 200 k-points): 10 s on 4 vCPUs (AMD EPYC)."]}}